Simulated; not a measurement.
{"formula": "Gd(IO3)3", "space_group": "P2_1/c", "property": "dielectric response", "method": {"name": "r²SCAN finite displacements for the vibrations and the Born charges, by forces and Berry phases, and HSE06 perturbation theory for the electronic permittivity, at 0 K, in its magnetic order", "program": "dft", "known_error": "In our tests of this method on magnetic insulators in which HSE06 gave a value, most of them with a U, the electronic permittivity was typically 5% from the measured one (12 crystals, whose mean errors reached 10%), and the static one typically 7% (15, many measured at room temperature, whose mean errors reached 21%)."}, "notes": ["Perturbation theory here doesn't take r²SCAN with spin, so the electronic permittivity is HSE06's, on the same structure.", "The indices and the reflectance, at normal incidence, hold well below the gap and above the vibrations, and the polarisability is by Clausius and Mossotti's relation. A single permittivity is a mean over directions, and the single index and the reflectance follow from the mean electronic permittivity. The principal indices are listed lowest first, and the birefringence is their spread.", "Tensors have x along a and y in the plane of a and b, and a Born tensor is that of the atom at its site's listed position, with a row for each direction of the field. An element's sites are numbered in the structure's order.", "The listed frequencies are harmonic, at Γ and transverse, with each degenerate set given once. Stability away from Γ wasn't calculated.", "The values leave out spin–orbit coupling.", "The remaining notes are on the crystal's structure and ground state.", "The gap in r²SCAN is typically 20 to 30% too narrow, by our tests.", "r²SCAN can choose the wrong magnetic order, or give one to a crystal that really has none."], "caution": "The crystal's structure or ground state is in some doubt; see the notes after the results.", "values": {"static_permittivity": 8.99, "electronic_permittivity": 3.49, "ionic_permittivity": 5.49, "refractive_index": 1.87, "principal_refractive_indices": [1.838, 1.856, 1.913], "birefringence": 0.075, "reflectance_below_the_gap": 0.092, "electronic_polarisability_Å3_per_formula_unit": 22.1, "static_permittivity_tensor": [[9.01, 0, 0.32], [0, 8.2, 0], [0.32, 0, 9.76]], "electronic_permittivity_tensor": [[3.49, 0, 0.08], [0, 3.38, 0], [0.08, 0, 3.62]], "born_charges_e": [{"site": "Gd", "mean": 4.73, "tensor": [[4.89, 0.48, 0.42], [0.04, 4.63, 0.37], [0.34, -0.38, 4.69]]}, {"site": "I1", "mean": 3.28, "tensor": [[3.54, -0.12, -0.18], [-0.47, 2.89, -0.25], [-0.27, -0.42, 3.41]]}, {"site": "I2", "mean": 3.5, "tensor": [[3.03, 0.09, 0.33], [0.6, 3.2, -0.05], [0.55, -0.27, 4.27]]}, {"site": "I3", "mean": 3.69, "tensor": [[3.84, -0.32, 0.23], [-0.41, 3.64, 0.78], [0.17, 0.64, 3.6]]}, {"site": "O1", "mean": -1.69, "tensor": [[-2.21, 0.43, -0.08], [0.97, -1.89, 0.17], [-0.26, 0.14, -0.96]]}, {"site": "O2", "mean": -1.64, "tensor": [[-1.66, 0.13, -0.99], [-0.34, -0.91, -0.4], [-0.79, -0.04, -2.34]]}, {"site": "O3", "mean": -1.71, "tensor": [[-2.09, 1.04, -0.26], [0.53, -1.78, 0.26], [0.16, 0.12, -1.27]]}, {"site": "O4", "mean": -1.63, "tensor": [[-0.9, -0.29, 0.07], [-0.02, -2.16, 0.35], [0.09, 1.13, -1.84]]}, {"site": "O5", "mean": -1.76, "tensor": [[-1.02, -0.09, 0.11], [0.23, -2.18, 0.63], [-0.12, 0.88, -2.09]]}, {"site": "O6", "mean": -1.61, "tensor": [[-1.25, 0.07, -0.38], [0.22, -1.06, -0.23], [0.21, -0.62, -2.53]]}, {"site": "O7", "mean": -1.76, "tensor": [[-1.08, 0.21, -0.14], [0.05, -1.86, 1.17], [-0.01, 0.6, -2.34]]}, {"site": "O8", "mean": -1.59, "tensor": [[-2.03, 0.67, 0.75], [0.22, -1.07, -0.08], [0.43, -0.3, -1.67]]}, {"site": "O9", "mean": -1.8, "tensor": [[-3.05, 1.11, 0.11], [0.8, -1.44, -0.03], [-0.49, 0.35, -0.93]]}], "infrared_active_frequencies_cm-1": [34, 58, 64, 64, 76, 78, 82, 84, 84, 90, 96, 98, 102, 104, 111, 115, 117, 128, 130, 136, 137, 140, 141, 148, 154, 163, 163, 175, 176, 184, 189, 197, 198, 220, 221, 225, 228, 235, 241, 299, 299, 309, 317, 324, 332, 332, 339, 348, 354, 357, 364, 374, 379, 396, 403, 407, 411, 726, 733, 742, 749, 758, 759, 766, 767, 772, 774, 794, 804, 819, 821, 822, 840, 870, 871], "permittivity_that_each_adds": [0.01, 0.22, 0.04, 0.18, 0.06, 0.0, 0.06, 0.01, 0.08, 0.01, 0.12, 0.05, 0.0, 0.06, 0.17, 0.12, 0.01, 0.1, 0.08, 0.37, 0.03, 0.01, 0.06, 0.37, 0.01, 0.12, 0.17, 0.16, 0.19, 0.22, 0.03, 0.04, 0.35, 0.05, 0.02, 0.02, 0.11, 0.27, 0.01, 0.17, 0.03, 0.03, 0.01, 0.08, 0.03, 0.0, 0.0, 0.14, 0.0, 0.04, 0.01, 0.04, 0.05, 0.01, 0.01, 0.08, 0.06, 0.02, 0.07, 0.0, 0.21, 0.05, 0.0, 0.08, 0.16, 0.01, 0.01, 0.0, 0.01, 0.0, 0.04, 0.01, 0.01, 0.0, 0.01], "other_optical_frequencies_cm-1": [35, 51, 57, 59, 61, 62, 69, 72, 74, 81, 85, 92, 95, 104, 104, 106, 109, 117, 119, 123, 131, 138, 139, 141, 144, 147, 153, 154, 168, 171, 182, 182, 183, 189, 204, 208, 209, 223, 231, 235, 259, 261, 304, 305, 310, 317, 320, 329, 340, 345, 356, 359, 364, 367, 382, 394, 405, 406, 415, 424, 727, 739, 742, 751, 752, 756, 759, 773, 775, 784, 793, 807, 813, 815, 818, 830, 860, 869], "highest_polar_longitudinal_frequency_cm-1": 882}, "structure": {"cell": {"a": 7.159, "b": 8.58, "c": 13.452, "beta": 99.55}, "sites": [["Gd", "4e", 0.1724, 0.2432, 0.1447], ["I", "4e", 0.167, 0.7058, 0.1114], ["I", "4e", 0.2684, 0.0225, 0.89], ["I", "4e", 0.3293, 0.5437, 0.8573], ["O", "4e", 0.0218, 0.5251, 0.3879], ["O", "4e", 0.0298, 0.1684, 0.4884], ["O", "4e", 0.1495, 0.6932, 0.8243], ["O", "4e", 0.1548, 0.5269, 0.182], ["O", "4e", 0.2291, 0.2093, 0.825], ["O", "4e", 0.3215, 0.08, 0.0204], ["O", "4e", 0.3387, 0.0297, 0.2318], ["O", "4e", 0.3637, 0.6641, 0.047], ["O", "4e", 0.4711, 0.1717, 0.6363]], "relaxed_in": "r²SCAN", "starting_structure": "a measured one from the Crystallography Open Database"}, "ground_state": {"method": "r²SCAN", "program": "dft", "energy_above_hull_meV_per_atom": 5, "magnetic_order": "ferromagnetic", "kind_of_order_is_decided_in_this_method": false}, "notes_on_the_results": {"notes": ["Of the 5.49 that the ions add to the mean permittivity, 0.37 comes from the vibration at 148 cm⁻¹ (kinetic energy 64% O, 19% Gd and 17% I). The lowest vibration that adds 0.1 or more is at 58 cm⁻¹ (52% I and 43% O), and adds 0.22. The polar vibrations' mean frequency, weighted by what each adds and taken over inverse squares, is 133 cm⁻¹.", "The lowest optical vibration's kinetic energy is 61% I, 23% O and 16% Gd, and the highest one's 92% O.", "The structure's symmetry forbids piezoelectricity.", "For comparison, the crystal was relaxed again and calculated wholly in PBEsol. Its volume there is 4.3% smaller. Its gap on the k-mesh is then 3.24 eV. That gives a mean electronic permittivity of 4.40 and a static one of 11.2, with the lowest vibration at 33 cm⁻¹. That relaxation, and any run in PBEsol with phonons or Berry phases, count in this record's times, but not in its values.", "The remaining notes are on the crystal's structure and ground state.", "The crystal lies 5 meV per atom above another structure of this formula, one from the Materials Project in space group P2_1/c too but with its atoms arranged differently.", "The magnetic order is undecided, since the lowest states are too close to rank with confidence."]}, "run_times": {"this_property": ["r²SCAN finite-difference Γ-point phonons with their ground state (52 atoms, 18 k-points, spin-polarised): 59 min on 16 vCPUs (Intel Xeon).", "r²SCAN single point with Berry-phase polarisation, 79 runs (52 atoms, 24 k-points, spin-polarised): 55 s to 5.2 min each on 16 vCPUs (Intel Xeon), summing to 2.2 h.", "HSE06 single point (52 atoms, 4 k-points, spin-polarised): 2.1 min on 16 vCPUs (Intel Xeon).", "HSE06 DFPT permittivity and Born charges with their ground state (52 atoms, 4 k-points, further k-points of its own for the field's response, spin-polarised): 27 min on 32 vCPUs (Intel Xeon).", "PBEsol single point, 2 runs (52 atoms, spin-polarised): 22 s (18 k-points) and 40 s (60 k-points) on 16 vCPUs (Intel Xeon).", "PBEsol relaxation (52 atoms, 18 k-points, spin-polarised, 9 steps): 58 s on 16 vCPUs (Intel Xeon).", "PBEsol single point with band energies, 2 runs (52 atoms, 60 k-points, spin-polarised): 72 s (bands at 23 k-points) and 4.7 min (bands at 62 k-points) on 16 vCPUs (Intel Xeon).", "PBEsol DFPT Γ-point phonons, permittivity and Born charges with their ground state (52 atoms, 18 k-points, further k-points of its own for the field's response, spin-polarised): 20 min on 16 vCPUs (Intel Xeon).", "Together these used 73 vCPU-hours."]}}